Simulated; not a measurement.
{"formula": "Pd8Si2As", "space_group": "C2/m", "property": "orbital make-up of the electronic states", "method": {"name": "r²SCAN, with Löwdin's projections of the states", "program": "our DFT code", "known_error": "In our tests on 61 crystals, our DFT code and VASP agreed within 0.05 eV on a centre and 1 point on a share nine times in ten, but another choice of orbitals often changes a share by 10 to 60% of itself, and typically moves a centre by 0.1 eV, or by 0.3 for an early metal's d and 0.7 for a metal's p."}, "notes": ["Our DFT code projects the states on free atoms' orbitals, made orthogonal by Löwdin's method, and our own script averages over energy, so counts and shares are approximate.", "A shell's centre is the mean energy of the middle 80% of its filled states, over all its element's atoms, and its marks are the means around their 10% and 90% points. Its count includes its share of the bonds, so a formally empty shell has one too.", "Energies are from the Fermi level, and states are counted down to −12 eV, or −17 for Si 3p, As 4s and As 4p. A shell may have gaps between its marks, so its centre is a mean and needn't be a level. Weight in a distant band can pull a mark far out, and the centre too.", "Densities of states are of both spins, and are converged to about 5%, except beside narrow peaks and in dips. Those at the Fermi level are averaged over about 0.1 eV, so beside a steep edge they take in its tail.", "The rest of the states lies in shells that aren't named, such as most elements' outer s, or in no orbital, as between the atoms. Most metals' empty p shells aren't projected on, so their neighbours' counts and shares take in part of that weight."], "values": {"filled_shells": {"Pd 4d": {"electrons_per_atom": 9.3, "centre_eV": -3.27, "lower_mark_eV": -5.5, "upper_mark_eV": -1.4}, "Si 3p": {"electrons_per_atom": 2.7, "centre_eV": -4.67, "lower_mark_eV": -6.5, "upper_mark_eV": -0.9}, "As 4s": {"electrons_per_atom": 1.6, "centre_eV": -12.14, "lower_mark_eV": -12.9, "upper_mark_eV": -4.6}, "As 4p": {"electrons_per_atom": 3.5, "centre_eV": -4.79, "lower_mark_eV": -6.6, "upper_mark_eV": -0.9}}, "states_at_the_fermi_level_per_eV_per_atom": 0.35, "mean_states_per_eV_per_atom_in_ranges_from_the_fermi_level": {"−1.5 to 0 eV": 0.68, "−0.3 to 0 eV": 0.38, "0 to 0.3 eV": 0.32, "0 to 1.5 eV": 0.29}, "shares_at_the_fermi_level_percent": {"Pd 4d": 51, "Si 3p": 18, "As 4p": 11, "As 4s": 2, "the rest": 18}, "states_at_the_fermi_level_per_eV_per_atom_of_its_element": {"Pd 4d": 0.24, "Si 3p": 0.34, "As 4s": 0.074, "As 4p": 0.43}}, "structure": {"cell": {"a": 14.698, "b": 3.986, "c": 5.813, "beta": 107.91}, "sites": [["Pd", "4i", 0.0928, 0, 0.4615], ["Pd", "4i", 0.1718, 0, 0.9681], ["Pd", "4i", 0.2947, 0, 0.6819], ["Pd", "4i", 0.4671, 0, 0.2223], ["Si", "4i", 0.318, 0, 0.3025], ["As", "2a", 0, 0, 0]], "relaxed_in": "r²SCAN", "starting_structure": "a calculated one from the Alexandria database"}, "ground_state": {"method": "r²SCAN", "program": "our DFT code", "energy_above_hull_meV_per_atom": 7, "magnetic_order": "none"}, "notes_on_the_results": {"notes": ["Within 1.5 eV of the Fermi level the density of states, per eV and atom and averaged over about 0.1 eV, is highest (1.70) at −1.45 eV. Within 1.5 eV of the Fermi level it is lowest (0.25) at +0.50 eV."]}, "run_times": {"this_property": ["Our DFT code, r²SCAN single point with density of states (11 atoms, 567 k-points, 3,468-point k-mesh for the density of states): 60 s on 16 vCPUs (AMD EPYC)."]}}